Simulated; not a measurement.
{"formula": "Ba4GeAs4", "space_group": "P4_2/nmc", "property": "refractive index and optical absorption", "method": {"name": "r²SCAN+rVV10 by independent particles, moved to HSE06's gap, without excitons, local fields, phonons or spin–orbit coupling", "program": "dft", "known_error": "In our tests on 54 crystals with direct gaps over 1.2 eV, it missed the refractive index measured below the gap by 3% on average, while Abbe numbers were about a quarter too high, and absorption near the edge was often only half the measured."}, "notes": ["Coordinates of k are in the reciprocal axes of the conventional cell."], "caution": "The crystal's structure or ground state is in some doubt; see the notes after the results.", "values": {"refractive_index_at_long_wavelengths": 3.02, "electronic_permittivity": 9.09, "refractive_index_at_589_nm": 3.37, "refractive_index_at_589_nm_by_polarisation": {"across c": 3.28, "along c": 3.55}, "birefringence_at_long_wavelengths": 0.055, "birefringence_at_589_nm": 0.278, "abbe_number": null, "onset_of_direct_absorption_at_1_per_μm_eV": 1.24, "onset_above_band_gap_eV": 0.46, "onset_of_direct_absorption_at_10_per_μm_eV": 1.71, "direct_absorption_at_589_nm_per_μm": 18, "efficiency_of_an_ideal_solar_cell_0.5_μm_thick_by_direct_absorption_percent": 18.0}, "structure": {"origin_choice": 2, "cell": {"a": 9.39, "c": 6.825}, "sites": [["Ba", "8g", 0.25, 0.0174, 0.5637], ["Ge", "2a", 0.75, 0.25, 0.75], ["As", "8g", 0.25, 0.5277, 0.0512]], "relaxed_in": "r²SCAN+rVV10", "starting_structure": "a calculated one from the Alexandria database"}, "ground_state": {"method": "r²SCAN+rVV10", "program": "dft", "energy_above_hull_meV_per_atom": 29, "magnetic_order": "none"}, "notes_on_the_results": {"notes": ["Every transition is moved up by 0.36 eV, which makes the least direct gap 0.82 eV, as in HSE06. The band gap in HSE06 is 0.78 eV, and without phonons nothing is absorbed between the two.", "The transition across r²SCAN+rVV10's least direct gap, at a point near k = (0, 0, 0.17), is forbidden or nearly so: its Kane energy 2|p|²/m is under 0.01 eV. The first transition at that point whose mean Kane energy is 1 eV or more lies 0.91 eV higher.", "Direct absorption that is under 1 per μm, but can still matter in a thick piece, begins at the least direct gap of 0.82 eV.", "The polarisations' onsets lie close together: their spread, from where one reaches 1 per μm to where all do, is 0.04 eV.", "Up to 8 eV, the mean ε₂, smoothed by 0.1 eV, has peaks of 7.9 at 2.6 eV and 11 at 4.7 eV.", "Light of 589 nm lies above the direct gap, so the index there is the real part of a complex one, which we haven't tested and which can change fast with the wavelength. The mean index doesn't rise from 656 nm to 486, where it is 3.47 and 3.18, so it has no Abbe number.", "Sunlight (AM1.5G) offers 55.7 mA/cm² above the band gap of 0.78 eV, of which a film 500 nm thick on a mirror, with no reflection at its front, absorbs 40.0. With only the radiative loss of a perfect absorber with that gap, a film's efficiency would be 18.0%.", "The onsets share the error of HSE06's gap. In our tests on 27 semiconductors to which it gave under 1 eV, HSE06 missed the measured gap by 0.2 eV on average.", "The remaining notes are on the crystal's structure and ground state.", "The crystal lies 29 meV per atom above another structure of this formula, a measured one (COD 1536005) in space group P-43n.", "In r²SCAN+rVV10, a gap as narrow as this crystal's is often half the real one, or less."]}, "run_times": {"this_property": ["HSE06 single point with band energies (18 atoms, 36 k-points, bands at 5 k-points): 32 s on 32 vCPUs (AMD EPYC).", "r²SCAN+rVV10 single point with independent-particle optics (18 atoms, 54 k-points, 258 bands, k·p interpolation between the k-points): 2.5 min on 4 vCPUs (AMD EPYC).", "r²SCAN+rVV10 single point with independent-particle optics (18 atoms, 54 k-points, 1 k-point for the optics, 64 empty bands): 66 s on 4 vCPUs (AMD EPYC).", "Together these used 31 vCPU-minutes."]}}